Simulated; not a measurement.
{"formula": "BaLaRh2N2", "space_group": "P-4m2", "property": "optical response and colour of a metal", "method": {"name": "r²SCAN", "program": "dft", "known_error": "In our tests on 21 metals, its reflectance near 633 nm missed the measured one by 4 percentage points in the median, but by 19 to 28 in copper, TiN and AuAl₂, and in an earlier test by 38 in VN."}, "notes": ["The spectrum is that of independent particles, without local fields or spin–orbit coupling. The free electrons' damping isn't calculated, but taken as 0.1 eV. The transitions between bands are smeared by 0.1 eV, and their lifetimes, which would smooth peaks and dips, are left out.", "A reflectance is a flat surface's at normal incidence, and the colour is that of its mirror reflection in daylight. They and ε are means over polarisations. The film is free-standing and has that mean ε, and the sunlight is AM1.5G. The sphere is far smaller than the wavelength, and a value for a range is a mean over photon energy. The dip is the lowest clear local minimum from 390 to 750 nm, and its place is only rough.", "r²SCAN misplaces the f levels of La, so the transitions from or to them are unreliable.", "The lowest plasmon is taken as the first energy at which ε₁ rises through zero with an ε₂ under 2, or under 5 if that zero is sharp. The strongest peak of energy loss can lie far higher. Over 8 eV ε₁ often grazes zero, so the plasmon can be many eV wide, and another zero could have counted. Its energy hasn't been tested against measurement."], "structure": {"cell": {"a": 3.822, "c": 7.938}, "sites": [["Ba", "1a", 0, 0, 0], ["La", "1d", 0, 0, 0.5], ["Rh", "2f", 0.5, 0.5, 0.277], ["N", "2g", 0, 0.5, 0.2744]], "relaxed_in": "r²SCAN", "starting_structure": "a calculated one from the Open Quantum Materials Database"}, "values": {"unscreened_plasma_energy_of_free_electrons_eV": 4.53, "least_unscreened_plasma_energy_over_polarisations_eV": 1.28, "polarisation_of_plasmon_and_onset": "across c", "lowest_plasmon_eV": 11.46, "interband_onset_eV": null, "reflectance_percent": {"450 nm": 45, "550 nm": 47, "633 nm": 41, "650 nm": 44}, "permittivity_at_633_nm": {"ε1": 3.8, "ε2": 7.4}, "dip_in_reflectance": {"wavelength_nm": 610, "reflectance_percent": 38}, "interband_ε2": {"0.5 eV": 12, "0.75 eV": 15, "1 eV": 13, "1.25 eV": 11, "1.5 eV": 7.8, "2 eV": 7.5, "3 eV": 7.2, "5 eV": 5.2}, "colour_CIELAB": {"L*": 73, "a*": -8, "b*": 0, "C*": 8}, "sunlight_absorbed_by_an_opaque_piece_percent": 49, "daylight_through_a_10_nm_film_percent": 37, "width_of_hyperbolic_range_eV": 0.9, "absorption_of_a_small_sphere_in_water_um2_per_um3": {"400 to 700 nm": 25, "700 to 1350 nm": 7.9}, "mean_interband_ε2_from_800_to_2500_nm": 12}, "ground_state": {"method": "r²SCAN", "program": "dft", "energy_above_hull_meV_per_atom": 0, "magnetic_order": "none"}, "notes_on_the_results": {"notes": ["The free electrons' plasma energy is 4.53 eV (5.5 across c and 1.3 along c). The plasmon is given for light polarised across c, where the crystal conducts best. That polarisation's ε₁ first rises through zero at 2.01 eV, but with an ε₂ of 7.8 that is too damped to count as a plasmon. The lowest zero that is sharp, or has little loss, is the plasmon at 11.46 eV.", "Up to 8 eV, the mean ε₂ of the transitions between bands has a local peak of 13 at 2.3 eV. For light polarised across c, the ε₂ of the transitions between bands is already over 1 at 0.3 eV, the lowest energy that is looked at, so no onset is given. A clear window, in which it stays under 1 just above the plasmon, is looked for only where the plasmon lies under 5 eV.", "At 633 nm, by axis, ε is −1.6 + 7.5i across c and 15 + 7.2i along c. Depending on the polarisation, it reflects 43% across c and 38% along c, a contrast of 5 points.", "Between 0.5 and 5 eV, a small sphere of it in water absorbs with its most prominent peak at 3.92 eV, where its cross-section for each volume is 51 μm² per μm³ and ε is −0.51 + 6.0i for the polarisation that absorbs most. The sphere's plasmon needs ε₁ near −3.5 and a small ε₂.", "From 0.50 eV to 1.40 eV the crystal is hyperbolic: ε₁ is negative for one polarisation and positive for another, and in both larger in size than ε₂. The loss matters least at 0.76 eV, where ε is −38 + 26i across c and 11 + 7.3i along c. Its lower end is set by the positive ε₁, and just beyond it ε is 8.5 + 8.7i along c. Its upper end is set by the negative ε₁, and just beyond it ε is −9.8 + 9.9i across c."]}, "run_times": {"this_property": ["r²SCAN single point with independent-particle optics (6 atoms, 512 k-points, 96 bands, k·p interpolation between the k-points): 62 s on 4 vCPUs (AMD EPYC)."]}}